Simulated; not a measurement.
{"formula": "La2Rh4Sn3Sb", "space_group": "P-4m2", "property": "Mössbauer parameters", "of": {"nucleus": "121Sb"}, "method": {"name": "r²SCAN", "program": "dft", "known_error": "In our tests its isomer shifts missed 16 measured ones by 0.5 mm/s on average, and its quadrupole couplings missed 83 measured ones of various elements, three of them Sb's, by 10% in the median."}, "notes": ["The parameters are for atoms at rest. Velocities are for the γ ray of 37.13 keV. The coupling is eQVzz, for the ground level's tabulated quadrupole moment Q of −543 mb (Stone, IAEA, INDC(NDS)-0833, 2021).", "The isomer shift is against InSb, from the density at the nucleus by a straight line that is fitted to the measured shifts of 16 sites. In our tests that line put InSb itself at +0.47 mm/s, and not at zero. How well it ranks similar crystals hasn't been tested.", "Spin–orbit coupling is left out, which can move the gradients at and beside Sn and Sb. In our tests it moved some heavy elements' by next to nothing, and Bi's in Bi₂Se₃ by over half."], "structure": {"cell": {"a": 4.553, "c": 10.537}, "sites": [["La", "2g", 0, 0.5, 0.2496], ["Rh", "1a", 0, 0, 0], ["Rh", "1b", 0.5, 0.5, 0], ["Rh", "2g", 0, 0.5, 0.6251], ["Sn", "1c", 0.5, 0.5, 0.5], ["Sn", "2g", 0, 0.5, 0.8724], ["Sb", "1d", 0, 0, 0.5]], "relaxed_in": "r²SCAN", "starting_structure": "a calculated one from the Alexandria database"}, "values": {"sites": {"Sb": {"isomer_shift_mm_per_s": 1.86, "quadrupole_coupling_mm_per_s": 5.78, "Vzz_1e21_V_per_m2": -13.2, "asymmetry": 0, "Vzz_axis": "along c"}}}, "ground_state": {"method": "r²SCAN", "program": "dft", "energy_above_hull_meV_per_atom": 22, "magnetic_order": "none"}, "notes_on_the_results": {"notes": ["By Löwdin's projections, Sb's valence shell holds 1.49 s and 3.35 p electrons, of which the p orbital along the axis of Vzz holds 1.23 electrons, and the two across it 1.06 each on average. These counts move charge from anions to cations, so they compare only between sites with like neighbours, and to about 0.03 electron. In our tests an imbalance of under 0.2 electron followed the gradient poorly. In a few test crystals an s electron was worth about −19 mm/s of shift, and a p electron +1."]}, "run_times": {"this_property": ["r²SCAN single point with electric field gradients (10 atoms, 1,800 k-points): 34 s on 16 vCPUs (AMD EPYC).", "r²SCAN single point with electric field gradients (10 atoms, 800 k-points): 76 s on 4 vCPUs (Intel Xeon).", "r²SCAN single point (10 atoms, 384 k-points): 66 s on 4 vCPUs (Intel Xeon).", "Together these used 19 vCPU-minutes."]}}